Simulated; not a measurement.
{"formula": "HgCdO2", "space_group": "C2/m", "property": "electric field gradients and quadrupole couplings", "method": {"name": "r²SCAN", "program": "dft", "known_error": "These runs use's own PAW data, which differ from the ground state's."}, "notes": ["The gradients are for atoms at rest. Vzz is the tensor's principal value of largest size. A coupling is the size of eQVzz/h, for the isotope's tabulated quadrupole moment Q (Stone, IAEA, INDC(NDS)-0833, 2021).", "Spin–orbit coupling is left out, which can move the gradients at and beside Hg. In our tests it moved some heavy elements' by next to nothing, and Bi's in Bi₂Se₃ by over half.", "We haven't compared a gradient at Hg with measurement, so the known error doesn't cover it.", "The remaining notes are on the crystal's structure and ground state.", "The gap of an oxide of Zn, Cd, In or tetravalent Sn in r²SCAN is often half the real one."], "values": {"sites": {"Hg": {"Vzz_1e21_V_per_m2": -76.3, "asymmetry": 0.02, "Vzz_axis": "towards a neighbouring O", "isotope": "201Hg", "quadrupole_coupling_size_MHz": 714, "highest_NQR_line_MHz": 357}, "Cd": {"Vzz_1e21_V_per_m2": 4.5, "asymmetry": 0.53}, "O": {"Vzz_1e21_V_per_m2": 11.9, "asymmetry": 0.02, "isotope": "17O", "quadrupole_coupling_size_MHz": 7.38, "highest_NQR_line_MHz": 2.21}}}, "structure": {"cell": {"a": 6.043, "b": 3.476, "c": 6.297, "beta": 101.27}, "sites": [["Hg", "2a", 0, 0, 0], ["Cd", "2d", 0, 0.5, 0.5], ["O", "4i", 0.129, 0, 0.3139]], "relaxed_in": "r²SCAN", "starting_structure": "a calculated one from the Materials Project"}, "ground_state": {"method": "r²SCAN", "program": "dft", "energy_above_hull_meV_per_atom": 0, "magnetic_order": "none"}, "run_times": {"this_property": ["r²SCAN single point with electric field gradients (4 atoms, 576 k-points): 10 s on 4 vCPUs (Intel Xeon)."]}}